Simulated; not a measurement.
{"formula": "Eu(SH)Br", "space_group": "P6_3mc", "property": "magnetic ordering temperature, exchange couplings and magnons", "method": {"name": "r²SCAN+U (U = 5.4 eV on Eu) linear response, with a classical Monte Carlo", "program": "The DFT code and UppASD 6.0.2", "known_error": "It gave 0.5 to 2.9 times the measured one, and came within a quarter for none."}, "notes": ["These values belong to the calculated collinear order, which may well not be the real one, and another order would have others.", "The spins are turned slightly, with all the electrons free to relax, and the energy is mapped on E = −Σ J e·e over pairs of unit vectors, so a positive J favours parallel spins.", "The Curie–Weiss temperature is much rougher than an ordering temperature, and can have the wrong sign where couplings compete.", "A coupling's neighbours are the number of such pairs that an atom of its first site has, on average.", "With the same couplings, quantum spins S would have mean-field and Curie–Weiss temperatures (S + 1)/S times as large as these classical ones.", "The model leaves out the spins' dipolar energy, which matters where they order at a few kelvin.", "With a U the couplings and magnons may still be too strong. Classical spins order too low, which can hide that in the temperature.", "The remaining notes are on the crystal's structure and ground state.", "r²SCAN can make the volume of a compound of divalent Eu 5% too small.", "r²SCAN puts europium's filled 4f states too high, so the real gap may be much wider than r²SCAN's.", "r²SCAN+rVV10 can choose the wrong magnetic order, or give one to a crystal that really has none."], "caution": "The crystal's structure or ground state is in some doubt; see the notes after the results.", "values": {"curie_temperature_K": 1.2, "mean_field_temperature_K": 1.5, "curie_weiss_temperature_K": 1.5, "model_keeps_the_order": true, "magnon_bandwidth_meV": 0.15, "spin_wave_stiffness_meV_Å2": 0.55, "exchange_stiffness_pJ_per_m": 0.02, "mean_spins_with_what_they_induce_μB": {"Eu": 7.0}, "chief_couplings": [{"pair": "Eu–Eu", "distance_Å": 4.57, "neighbours": 6, "J_meV": 0.04}, {"pair": "Eu–Eu", "distance_Å": 6.29, "neighbours": 6, "J_meV": 0.03}]}, "structure": {"cell": {"a": 4.569, "c": 11.417}, "sites": [["Eu", "2b", "1/3", "2/3", 0], ["H", "2a", 0, 0, 0.2201], ["S", "2a", 0, 0, 0.1025], ["Br", "2b", "1/3", "2/3", 0.3534]], "relaxed_in": "r²SCAN+rVV10", "starting_structure": "a calculated one, made by putting other elements into a structure from the Materials Project or the Crystallography Open Database and relaxing it with the learned potential PET-OMat"}, "ground_state": {"method": "r²SCAN+rVV10", "program": "dft", "energy_above_hull_meV_per_atom": 76, "magnetic_order": "ferromagnetic", "kind_of_order_is_decided_in_this_method": false}, "notes_on_the_results": {"notes": ["Europium's couplings are weak, so they can be sensitive to the PAW data, to the U, and to the orbitals on which that acts, which here are orthogonalised pseudo-atomic ones.", "In this calculation it is an insulator.", "All of one atom's couplings add up to: Eu +0.39 meV. The model fades them out between 7 and 14 Å, and each sum is of the faded ones, though the chief couplings are given whole.", "In the model this order is stable against every small turn, so no spiral, canting or other order lies lower.", "The magnons are from linear spin-wave theory without anisotropy. Their stiffness is the geometric mean of three principal values that run from 0.46 to 0.76 meV Å².", "The response is on a k-mesh of 147 points, with a smearing of 0.05 eV.", "The remaining notes are on the crystal's structure and ground state.", "The magnetic order is undecided, since the lowest states are too close to rank with confidence.", "The gap depends on the order: in r²SCAN+rVV10 and on the same k-points, another state, with opposed spins and no net moment, has a gap that is 0.10 eV wider."]}, "run_times": {"this_property": ["r²SCAN+U single point (8 atoms, 108 k-points, spin-polarised, light settings): 15 s on 4 vCPUs (Intel Xeon).", "r²SCAN+U single point with exchange couplings (8 atoms, 147 k-points, spin-polarised): 4.0 min on 4 vCPUs (Intel Xeon).", "UppASD, classical Heisenberg Monte Carlo temperature scan with the model's ground state and spin waves (2 spins and 116 couplings per cell, supercells of some thousands of spins): 91 s on 2 vCPUs (AMD EPYC).", "Together these used 20 vCPU-minutes."]}}